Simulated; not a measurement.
{"formula": "Cu2AlSe2S", "space_group": "Cc", "property": "band gap", "method": {"name": "HSE06, without phonons or spin–orbit coupling", "program": "dft", "known_error": "In our tests HSE06 closed several narrow gaps, of up to 0.3 eV, and an optical one of 0.75 eV. A zero can also be false where the real crystal has a lower symmetry."}, "notes": ["The calculation keeps the crystal's symmetry, so it could miss a gap that needs orbitals or charges to order, or atoms to pair."], "values": {"band_gap_eV": 0.0}, "structure": {"cell": {"a": 6.69, "b": 11.607, "c": 6.598, "beta": 109.79}, "sites": [["Cu", "4a", 0, 0.0831, 0], ["Cu", "4a", 0.0132, 0.2593, 0.5], ["Al", "4a", 0.0074, 0.4198, 0.0037], ["Se", "4a", 0.129, 0.0853, 0.381], ["Se", "4a", 0.1337, 0.2503, 0.8818], ["S", "4a", 0.1319, 0.4217, 0.3748]], "relaxed_in": "r²SCAN", "starting_structure": "a calculated one from the Open Quantum Materials Database"}, "ground_state": {"method": "r²SCAN", "program": "dft", "energy_above_hull_meV_per_atom": 13, "band_gap_eV": 0.0, "magnetic_order": "none"}, "run_times": {"this_property": ["HSE06 single point with band energies (12 atoms, 4×4×4 k-mesh, bands at 4 k-points): 2.6 min on 16 vCPUs (AMD EPYC).", "HSE06 single point (12 atoms, 4×4×4 k-mesh): 1.8 min on 16 vCPUs (AMD EPYC).", "Together these used 69 vCPU-minutes."]}}